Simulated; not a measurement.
{"formula": "C", "space_group": "Fd-3m", "property": "relaxed structure and ground state", "method": {"name": "BLYP", "program": "dft", "in_general": "The crystal is relaxed with density functional theory in a plane-wave PAW code, using BLYP, a GGA functional, with spin. DFT starts from a learned potential's guess (PET-MAD or PET-OMat) where that lies near the starting structure, and from the starting structure too where the guess goes far. A few collinear magnetic orders are tried wherever a moment survives, and the relaxation keeps the starting symmetry unless such an order lowers it. All this is at 0 K, for perfectly ordered crystals, without zero-point energy, spin–orbit coupling, a Hubbard U or long-range dispersion forces."}, "structure": {"origin_choice": 2, "cell": {"a": 3.597}, "sites": [["C", "8a", 0.125, 0.125, 0.125]], "relaxed_in": "BLYP", "starting_structure": "a measured one from the Crystallography Open Database", "before_relaxation": {"space_group": "Fd-3m", "origin_choice": 2, "cell": {"a": 3.567}, "sites": [["C", "8a", 0.125, 0.125, 0.125]]}}, "values": {"volume_Å3_per_atom": 5.82, "density_g_per_cm3": 3.43, "formation_energy_eV_per_atom": 0.309, "band_gap_eV": 4.38, "least_direct_gap_eV": 5.66, "magnetic_order": "none"}, "measured": ["Measured at 293 K: a = 3.567 Å (Houben et al., Journal of Applied Crystallography, 2023; COD 2300702). The relaxed volume is 2.5% larger."], "notes_on_the_results": {"notes": ["Relaxed C: space group Fd-3m, 2 atoms in the primitive cell, 5.82 Å³ per atom, 3.43 g/cm³", "Neighbours: C has 4 C at 1.56 Å.", "Formation energy: 0.309 eV per atom, from graphite (space group P6_3/mmc).", "Magnetism: no moments survive from a start with parallel spins.", "Band gap (BLYP): 4.38 eV, indirect, from Γ to a point near k = (0.71, 0, 0). The least direct gap is 5.66 eV, at Γ. Here k is in the reciprocal axes of the conventional cell."]}, "run_times": {"this_calculation": ["BLYP single point, 2 runs (2 atoms): 1 s (15×15×15 k-mesh) and 2 s (9×9×9 k-mesh, spin-polarised) on 4 vCPUs (Intel Xeon).", "BLYP relaxation (2 atoms, 9×9×9 k-mesh, 5 steps): 1 s on 4 vCPUs (Intel Xeon).", "BLYP single point with band energies, 3 runs (2 atoms, 9×9×9 k-mesh): from 1 s (bands at 146 k-points) to 1 s (bands at 6 k-points) on 4 vCPUs (Intel Xeon), summing to 3 s.", "Together these used 28 vCPU-seconds."]}}